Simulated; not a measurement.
{"formula": "NaLa2(CO3)3F", "space_group": "P-6m2", "property": "Raman spectrum", "method": {"name": "harmonic modes at Γ, from force constants, Born charges and Raman tensors by perturbation theory in r²SCAN, with Placzek's formula for a powder's areas at 532 nm and 300 K, off resonance", "program": "The DFT code, with our own scripts for the modes, their symmetries and their areas", "known_error": "In our tests on 40 insulators, half of 110 measured Raman lines were met within 1.4%, and nine in ten within 7%; the line of largest area was the one that is measured strongest in 8 of 10 crystals (whose spectra we took from memory), and no efficiency was set against a measured one."}, "notes": ["Strongest means of largest area. Widths aren't calculated, and a narrow line may stand taller.", "Only a few kinds of bond are examined in naming a mode's motion, so it may also stretch others.", "Stability away from Γ wasn't calculated.", "The remaining notes are on the crystal's structure and ground state.", "The gap in r²SCAN is typically 20 to 30% too narrow, by our tests."], "structure": {"cell": {"a": 5.099, "c": 8.657}, "sites": [["Na", "1a", 0, 0, 0], ["La", "2h", "1/3", "2/3", 0.2749], ["C", "1b", 0, 0, 0.5], ["C", "2i", "2/3", "1/3", 0.1938], ["O", "3k", 0.1456, 0.8544, 0.5], ["O", "6n", 0.8119, 0.1881, 0.1964], ["F", "1c", "1/3", "2/3", 0]], "relaxed_in": "r²SCAN", "starting_structure": "a calculated one from the Open Quantum Materials Database"}, "values": {"lines_allowed_by_symmetry": 20, "strongest_line_cm-1": 263, "strongest_line_percent_of_area": 43, "strongest_line_efficiency_1e-9_per_cm_per_sr": 99, "total_efficiency_1e-9_per_cm_per_sr": 230, "lines": [{"frequency_cm-1": 75, "symmetry": "E″", "area_percent_of_strongest": 14, "kinetic_energy_and_motion": "La 76%, O 19%"}, {"frequency_cm-1": 135, "symmetry": "E′", "area_percent_of_strongest": 3, "kinetic_energy_and_motion": "F 51%, Na 47%"}, {"frequency_cm-1": 140, "symmetry": "E′", "area_percent_of_strongest": 16, "kinetic_energy_and_motion": "O 61%, F 18%; shifts CO₃ groups"}, {"frequency_cm-1": 163, "symmetry": "A1′", "area_percent_of_strongest": 5, "kinetic_energy_and_motion": "La 51%, O 39%"}, {"frequency_cm-1": 176, "symmetry": "E′", "area_percent_of_strongest": 8, "kinetic_energy_and_motion": "La 40%, O 34%"}, {"frequency_cm-1": 177, "symmetry": "E″", "area_percent_of_strongest": 1, "kinetic_energy_and_motion": "O 94%; turns CO₃ groups"}, {"frequency_cm-1": 194, "symmetry": "E″", "area_percent_of_strongest": 5, "kinetic_energy_and_motion": "O 68%, La 19%; shifts CO₃ groups"}, {"frequency_cm-1": 208, "symmetry": "E′", "area_percent_of_strongest": 18, "kinetic_energy_and_motion": "O 75%"}, {"frequency_cm-1": 232, "symmetry": "E′", "area_percent_of_strongest": "<1", "kinetic_energy_and_motion": "O 64%, Na 22%"}, {"frequency_cm-1": 257, "symmetry": "A1′", "area_percent_of_strongest": 2, "kinetic_energy_and_motion": "La 49%, O 38%"}, {"frequency_cm-1": 263, "symmetry": "E″", "area_percent_of_strongest": 100, "kinetic_energy_and_motion": "O 100%; turns CO₃ groups"}, {"frequency_cm-1": 666, "symmetry": "E′", "area_percent_of_strongest": "<1", "kinetic_energy_and_motion": "O 91%; bends CO₃ groups"}, {"frequency_cm-1": 712, "symmetry": "E″", "area_percent_of_strongest": "<1", "kinetic_energy_and_motion": "O 93%; bends CO₃ groups"}, {"frequency_cm-1": 713, "symmetry": "E′", "area_percent_of_strongest": 13, "kinetic_energy_and_motion": "O 93%; bends CO₃ groups"}, {"frequency_cm-1": 860, "symmetry": "A1′", "area_percent_of_strongest": "<1", "kinetic_energy_and_motion": "C 77%, O 23%; bends CO₃ groups"}, {"frequency_cm-1": 1097, "symmetry": "A1′", "area_percent_of_strongest": 19, "kinetic_energy_and_motion": "O 100%; stretches C–O symmetrically"}, {"frequency_cm-1": 1113, "symmetry": "A1′", "area_percent_of_strongest": 8, "kinetic_energy_and_motion": "O 100%; stretches C–O symmetrically"}, {"frequency_cm-1": 1381, "symmetry": "E′", "area_percent_of_strongest": 3, "kinetic_energy_and_motion": "C 75%, O 25%; stretches C–O antisymmetrically"}, {"frequency_cm-1": 1472, "symmetry": "E″", "area_percent_of_strongest": "<1", "kinetic_energy_and_motion": "C 73%, O 27%; stretches C–O antisymmetrically"}, {"frequency_cm-1": 1488, "symmetry": "E′", "area_percent_of_strongest": 15, "kinetic_energy_and_motion": "C 73%, O 27%; stretches C–O antisymmetrically"}], "optical_modes_by_where_symmetry_allows_them": {"Raman": "5A1′ + 6E″", "infrared": "7A2″", "Raman and infrared": "9E′", "neither Raman nor infrared": "A1″ + 2A2′"}, "mean_electronic_permittivity": 2.98}, "ground_state": {"method": "r²SCAN", "program": "dft", "energy_above_hull_meV_per_atom": 0, "magnetic_order": "none"}, "notes_on_the_results": {"notes": ["For the three strongest lines, the sites with at least 15% of the kinetic energy are: O1 (88%) in the E″ line at 263 cm⁻¹; O2 (100%) in the A1′ line at 1097 cm⁻¹; O2 (72%) in the E′ line at 208 cm⁻¹. An element's sites are numbered in the structure's order.", "Polar modes are given at their transverse frequencies, with only the Raman area that is scattered within about 15 cm⁻¹ of those. Their longitudinal and oblique waves scatter at other frequencies, up to 1568 cm⁻¹, and are left out of the lines, the total and the shares."]}, "run_times": {"this_property": ["r²SCAN DFPT Γ-point phonons, permittivity and Born charges with their ground state (16 atoms, 75 k-points, further k-points of its own for the field's response): 32 s on 16 vCPUs (AMD EPYC).", "r²SCAN DFPT Raman tensors and χ⁽²⁾ with their ground state (16 atoms, 18 k-points, 48-point k-mesh for the density and further k-points of its own for the field's response): 32 s on 16 vCPUs (AMD EPYC).", "Together these used 17 vCPU-minutes."]}}